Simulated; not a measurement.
{"material": "amorphous SiO₂/largely crystalline HfO₂ with an oxide layer of Po, at 10.9×10¹⁴ cations/cm²", "family": "thinner and thicker dipole layers between amorphous silica and largely crystalline hafnia", "design": {"dopant": "Po", "codopant": null, "share": 50, "cations": 12}, "added_cations_1e14_per_cm2": {"Po": 10.88}, "method": "Learned potentials made this structure. NEP89 quenched the two films, and PET-MAD relaxed them, and then, with every mass set to 25 u, melted the middle of the stack at 5000 K, held it at 3200 K for 4.5 ps, cooled it to 1400 K in 9 ps and then to 100 K, and relaxed it. r²SCAN at 500 eV (PAW, Γ point, dipole correction) then relaxed it for up to 12 steps, towards 0.12 eV/Å. Atoms tagged 0 stayed where the potentials put them, and those tagged 2 moved as one body. The undoped stacks' and crystalline oxides' values were calculated beforehand in the DFT code, with the same PAW files. A threshold shift is the vacuum step of a blank, which is the same stack with a layer of HfO₂, less this stack's. The blank's layer has as many cations as this one. What HSE06 adds to the blank is taken from a blank with eight. No cell was tested for whether bonds still join the silica to the hafnia.", "check_against_measurements": "At this dose the method failed its check. With La, Al and Y, mean shifts from the blank were 0.37 V off, where predicting no shift gives 0.29, though the three came out in the measured order. From the stack with no layer, which wasn't the check's zero, they were 0.20 V off. The measured values were interpolated or scaled from other doses, and the other elements and quantities are unchecked at this one. No measured shift was compared for Po.", "limits": "There is no silicon channel, gate metal or fixed charge, and the layer was put at the interface by hand. The potentials have no explicit long-range electrostatics. PET-MAD's energies favour large dipoles more than r²SCAN's do, so it probably exaggerates differences between layers. The slab's free faces can set its gap. The melt's height is fixed by an assumed volume for each oxide, which the added thickness mostly repeats.", "note": "This is one small glass. Its step scatters from glass to glass by 0.6 to 1.2 V, depending on the layer, so only the mean of many is a prediction. A state's shares are as the DFT code divides it among the atoms, and another division would give other shares.", "zero_of_the_shifts": "The blank only adds HfO₂ to HfO₂, which should shift nothing, yet its vacuum step lies 0.41 ± 0.05 V from that of the stack with no layer, for an unknown cause. So the zero of these shifts is unsure by about that much, and those from the blank were mostly more negative than the measured ones.", "threshold_shift_of_all_cells_V": {"mean": -0.994, "standard_error": 0.062, "cells": 125, "mean_from_the_stack_with_no_layer": -0.578}, "r2SCAN": {"vacuum_step_hafnia_less_silica_eV": -0.861, "slab_gap_eV": 2.9, "highest_filled_state_shares": {"O": 0.95, "Si": 0.0, "Hf": 0.03, "Po": 0.02}, "lowest_empty_state_shares": {"O": 0.46, "Si": 0.02, "Hf": 0.03, "Po": 0.49}, "threshold_shift_V": -0.994, "largest_force_left_eV_per_angstrom": 0.203, "dopants": {"Po": {"effective_coordination_number": 3.93, "oxygen_bond_angstrom": 2.094, "share_of_its_oxygens_on_Si": 0.39, "share_of_its_oxygens_on_Hf": 0.46}}, "Si_O_Si_bridges": 39, "oxygens_on_one_Si": 18, "O_O_bonds": 0}, "structure_from_the_learned_potentials": {"cell_angstrom": [10.5, 10.5, 31.0], "elements": "O O Si O O Si O Si Si O O O Si O O O O O O O O O O Si O O O O O Si Si O Si Si O O O O Si O O O O Si Si O Si Si Si O O Si Si O Si O O O Si O O O Si O Si O O Si O O O Si O O Hf O O O Hf O Hf O O O O O O Hf O O Hf O O O O O Hf O Hf O Hf O Hf O Hf Hf O Hf Hf Hf O Hf O O Hf O O Hf O Hf O Hf O O O O O O O O Hf Hf O Hf O O O O Hf O Hf O O O O Po O O O Po O O Po Po O Po Po O O O O O Po O O O Po Po O O O Po O O O Po O Po O O", "tags": "101110010000011110111100011001100101111000100010100000101101001000011010121221211211122112111121122211222212222121212122112212211112111222211212111111111111111111111111111111111111", "positions_angstrom": [[0.348, 2.134, 15.858], [4.267, 9.809, 8.687], [2.381, 2.622, 10.324], [10.166, 1.139, 12.792], [2.76, 4.14, 14.729], [1.011, 0.326, 6.64], [6.202, 9.382, 6.766], [5.071, 2.566, 11.824], [4.406, 6.244, 7.108], [1.91, 1.123, 5.538], [3.037, 5.492, 7.499], [6.726, 3.792, 5.079], [10.164, 8.204, 6.527], [1.18, 6.603, 9.876], [1.265, 2.828, 11.491], [3.852, 6.71, 10.384], [8.964, 3.026, 11.421], [7.624, 4.59, 7.497], [2.289, 8.945, 10.162], [5.34, 3.923, 12.591], [0.288, 5.289, 15.879], [2.425, 1.034, 9.983], [8.337, 10.475, 7.757], [10.288, 6.881, 9.068], [7.386, 8.302, 8.805], [1.92, 3.738, 9.226], [8.432, 9.669, 10.943], [5.408, 3.419, 7.36], [9.9, 5.67, 8.062], [4.688, 0.055, 13.76], [7.228, 8.561, 16.779], [10.489, 1.35, 7.345], [3.357, 1.663, 6.065], [2.433, 7.372, 10.577], [8.288, 2.269, 6.425], [2.194, 7.428, 12.239], [4.795, 6.947, 13.098], [8.915, 9.371, 13.709], [7.938, 8.253, 10.346], [9.252, 4.658, 5.575], [2.946, 2.609, 7.346], [0.332, 9.541, 5.914], [4.324, 0.413, 15.297], [2.288, 4.052, 7.674], [7.985, 3.82, 6.107], [8.599, 2.178, 9.061], [7.775, 2.765, 10.343], [4.647, 9.438, 7.146], [2.752, 10.157, 9.217], [0.233, 6.815, 5.892], [1.908, 10.267, 7.864], [6.268, 4.406, 8.35], [8.918, 1.454, 7.663], [4.84, 5.424, 5.742], [3.452, 3.994, 16.233], [10.433, 8.205, 8.141], [6.772, 7.7, 11.296], [6.838, 4.033, 9.813], [7.622, 9.087, 7.42], [8.235, 1.904, 17.383], [4.16, 0.255, 6.293], [5.475, 5.844, 8.317], [10.355, 2.684, 12.286], [4.175, 7.852, 6.899], [10.364, 5.351, 6.53], [8.543, 8.26, 6.367], [1.026, 4.237, 6.673], [3.426, 7.743, 13.306], [9.184, 7.163, 10.223], [4.233, 2.712, 5.149], [6.507, 1.972, 11.071], [5.255, 3.833, 5.764], [4.532, 1.32, 12.731], [6.771, 0.749, 25.861], [6.989, 2.622, 21.805], [6.774, 4.248, 25.871], [1.519, 0.747, 25.862], [10.396, 3.778, 13.502], [2.815, 9.489, 25.493], [6.991, 7.874, 15.279], [7.037, 5.901, 21.833], [9.541, 2.496, 24.102], [7.93, 5.252, 16.01], [5.652, 2.754, 20.273], [4.081, 0.973, 18.227], [9.212, 7.748, 25.914], [6.819, 5.995, 23.909], [4.365, 7.534, 20.644], [5.586, 0.879, 22.198], [6.816, 9.498, 23.904], [1.636, 6.126, 21.82], [0.274, 9.186, 20.118], [6.534, 0.742, 19.047], [8.099, 7.716, 21.967], [6.82, 2.505, 23.907], [5.154, 9.429, 20.518], [7.742, 5.523, 18.053], [1.567, 5.993, 23.909], [2.818, 2.492, 25.495], [6.771, 7.75, 25.863], [6.873, 9.447, 21.669], [8.338, 4.263, 22.083], [8.067, 9.495, 25.488], [4.287, 9.491, 24.102], [0.153, 0.746, 24.388], [8.068, 2.494, 25.492], [4.698, 3.041, 16.134], [8.068, 5.995, 25.494], [2.816, 5.99, 25.497], [0.153, 7.745, 24.388], [3.961, 7.742, 25.919], [4.518, 0.957, 20.315], [3.966, 4.241, 25.921], [8.239, 2.797, 20.098], [5.402, 7.743, 24.392], [0.235, 7.682, 22.237], [4.29, 5.993, 24.109], [9.681, 4.17, 20.511], [1.519, 7.742, 25.864], [0.156, 4.246, 24.392], [7.979, 0.713, 21.492], [1.358, 9.532, 21.698], [9.212, 0.743, 25.913], [9.539, 9.497, 24.096], [5.78, 4.274, 22.359], [3.96, 0.737, 25.915], [1.57, 2.502, 23.908], [3.269, 5.621, 20.881], [0.669, 4.244, 22.181], [3.928, 7.522, 18.732], [0.157, 8.848, 16.756], [5.407, 4.245, 24.396], [3.284, 2.731, 20.658], [1.611, 2.289, 21.63], [9.968, 7.202, 17.984], [4.292, 2.495, 24.108], [1.566, 9.493, 23.906], [9.215, 4.244, 25.915], [5.401, 0.743, 24.389], [8.038, 9.143, 19.956], [9.438, 7.738, 20.418], [1.523, 4.245, 25.87], [7.87, 1.468, 14.67], [9.54, 5.995, 24.105], [7.215, 5.662, 13.058], [8.274, 6.546, 14.469], [3.72, 5.488, 16.878], [5.628, 7.619, 22.285], [2.328, 3.389, 17.285], [0.436, 9.452, 13.451], [0.41, 2.629, 20.156], [6.266, 4.339, 18.233], [4.544, 4.306, 19.506], [7.868, 0.358, 12.77], [9.634, 4.487, 18.302], [8.949, 2.799, 15.754], [1.993, 1.252, 16.604], [5.941, 9.515, 16.955], [8.325, 5.901, 20.081], [0.099, 7.873, 14.813], [8.69, 9.267, 16.853], [2.714, 7.963, 21.684], [8.544, 0.829, 19.378], [2.707, 0.389, 21.107], [1.843, 7.662, 17.116], [0.93, 10.462, 17.746], [5.697, 1.138, 16.938], [3.846, 7.542, 16.745], [7.027, 7.336, 17.812], [0.412, 0.74, 22.313], [3.93, 2.911, 10.701], [5.678, 5.935, 11.594], [0.406, 5.991, 20.214], [2.796, 7.116, 14.671], [6.179, 9.956, 13.559], [1.285, 5.393, 14.148], [5.697, 5.935, 20.261], [0.836, 5.647, 17.929], [3.611, 9.358, 13.339], [1.051, 10.13, 15.246]]}, "structure_after_r2SCAN": {"cell_angstrom": [10.5, 10.5, 31.0], "elements": "O O Si O O Si O Si Si O O O Si O O O O O O O O O O Si O O O O O Si Si O Si Si O O O O Si O O O O Si Si O Si Si Si O O Si Si O Si O O O Si O O O Si O Si O O Si O O O Si O O Hf O O O Hf O Hf O O O O O O Hf O O Hf O O O O O Hf O Hf O Hf O Hf O Hf Hf O Hf Hf Hf O Hf O O Hf O O Hf O Hf O Hf O O O O O O O O Hf Hf O Hf O O O O Hf O Hf O O O O Po O O O Po O O Po Po O Po Po O O O O O Po O O O Po Po O O O Po O O O Po O Po O O", "tags": "101110010000011110111100011001100101111000100010100000101101001000011010121221211211122112111121122211222212222121212122112212211112111222211212111111111111111111111111111111111111", "positions_angstrom": [[0.272, 2.161, 15.74], [4.267, 9.809, 8.687], [2.339, 2.608, 10.313], [10.119, 1.106, 12.802], [2.738, 4.054, 14.735], [1.011, 0.326, 6.64], [6.202, 9.382, 6.766], [5.037, 2.505, 11.785], [4.406, 6.244, 7.108], [1.91, 1.123, 5.538], [3.037, 5.492, 7.499], [6.726, 3.792, 5.079], [10.164, 8.204, 6.527], [1.186, 6.592, 9.841], [1.196, 2.785, 11.458], [3.837, 6.658, 10.412], [8.881, 2.958, 11.442], [7.624, 4.59, 7.497], [2.303, 8.929, 10.158], [5.399, 3.821, 12.568], [0.289, 5.304, 15.8], [2.431, 1.024, 9.98], [8.337, 10.475, 7.757], [10.288, 6.881, 9.068], [7.386, 8.302, 8.805], [1.896, 3.73, 9.219], [8.421, 9.612, 10.973], [5.408, 3.419, 7.36], [9.9, 5.67, 8.062], [4.603, 0.01, 13.72], [7.146, 8.485, 16.746], [10.489, 1.35, 7.345], [3.357, 1.663, 6.065], [2.43, 7.349, 10.56], [8.288, 2.269, 6.425], [2.126, 7.392, 12.212], [4.721, 6.92, 13.111], [8.836, 9.389, 13.752], [7.93, 8.212, 10.343], [9.252, 4.658, 5.575], [2.946, 2.609, 7.346], [0.332, 9.541, 5.914], [4.236, 0.415, 15.241], [2.288, 4.052, 7.674], [7.985, 3.82, 6.107], [8.599, 2.178, 9.061], [7.728, 2.728, 10.327], [4.647, 9.438, 7.146], [2.751, 10.146, 9.213], [0.233, 6.815, 5.892], [1.908, 10.267, 7.864], [6.268, 4.406, 8.35], [8.918, 1.454, 7.663], [4.84, 5.424, 5.742], [3.387, 3.952, 16.268], [10.433, 8.205, 8.141], [6.77, 7.614, 11.268], [6.818, 4.025, 9.821], [7.622, 9.087, 7.42], [8.193, 1.751, 17.28], [4.16, 0.255, 6.293], [5.475, 5.844, 8.317], [10.296, 2.639, 12.278], [4.175, 7.852, 6.899], [10.364, 5.351, 6.53], [8.543, 8.26, 6.367], [1.026, 4.237, 6.673], [3.338, 7.701, 13.295], [9.184, 7.132, 10.225], [4.233, 2.712, 5.149], [6.447, 1.898, 10.987], [5.255, 3.833, 5.764], [4.464, 1.246, 12.651], [6.84, 0.598, 25.793], [7.063, 2.467, 21.74], [6.843, 4.098, 25.802], [1.589, 0.596, 25.793], [10.344, 3.779, 13.446], [2.884, 9.339, 25.424], [6.956, 7.796, 15.244], [7.09, 5.762, 21.779], [9.61, 2.346, 24.034], [7.952, 5.226, 15.998], [5.735, 2.575, 20.194], [4.042, 0.869, 18.215], [9.281, 7.598, 25.845], [6.888, 5.845, 23.841], [4.411, 7.402, 20.594], [5.651, 0.728, 22.128], [6.885, 9.348, 23.836], [1.691, 5.983, 21.757], [0.329, 9.036, 20.035], [6.538, 0.564, 18.948], [8.167, 7.581, 21.94], [6.889, 2.355, 23.839], [5.205, 9.285, 20.48], [7.711, 5.47, 18.041], [1.637, 5.842, 23.841], [2.887, 2.342, 25.427], [6.841, 7.599, 25.794], [6.928, 9.301, 21.622], [8.395, 4.123, 22.014], [8.136, 9.345, 25.419], [4.357, 9.341, 24.034], [0.223, 0.596, 24.319], [8.137, 2.344, 25.423], [4.616, 2.975, 16.253], [8.137, 5.845, 25.426], [2.885, 5.84, 25.428], [0.222, 7.595, 24.32], [4.03, 7.592, 25.851], [4.561, 0.802, 20.276], [4.035, 4.091, 25.853], [8.309, 2.642, 20.016], [5.471, 7.593, 24.323], [0.295, 7.534, 22.161], [4.359, 5.843, 24.04], [9.735, 4.015, 20.443], [1.588, 7.592, 25.796], [0.226, 4.096, 24.324], [8.041, 0.565, 21.402], [1.407, 9.389, 21.632], [9.281, 0.593, 25.844], [9.608, 9.346, 24.028], [5.824, 4.13, 22.248], [4.029, 0.587, 25.846], [1.639, 2.352, 23.84], [3.311, 5.482, 20.789], [0.713, 4.1, 22.102], [3.89, 7.457, 18.694], [0.088, 8.825, 16.773], [5.476, 4.095, 24.327], [3.368, 2.6, 20.67], [1.659, 2.145, 21.574], [9.916, 7.135, 17.938], [4.361, 2.345, 24.04], [1.635, 9.343, 23.837], [9.284, 4.093, 25.847], [5.47, 0.593, 24.321], [8.073, 8.993, 19.904], [9.485, 7.609, 20.382], [1.592, 4.095, 25.801], [7.739, 1.513, 14.551], [9.609, 5.845, 24.037], [7.155, 5.608, 13.114], [8.266, 6.51, 14.46], [3.629, 5.465, 16.867], [5.692, 7.467, 22.209], [2.212, 3.377, 17.287], [0.334, 9.445, 13.485], [0.499, 2.516, 20.064], [6.3, 4.223, 18.168], [4.608, 4.146, 19.524], [7.768, 0.305, 12.746], [9.646, 4.396, 18.218], [8.832, 2.763, 15.713], [1.848, 1.26, 16.582], [5.837, 9.425, 16.844], [8.372, 5.783, 20.03], [0.018, 7.897, 14.838], [8.596, 9.214, 16.868], [2.765, 7.811, 21.628], [8.53, 0.663, 19.283], [2.744, 0.242, 21.026], [1.824, 7.746, 17.097], [0.72, 10.535, 17.718], [5.623, 1.046, 16.916], [3.794, 7.51, 16.735], [6.923, 7.256, 17.771], [0.464, 0.593, 22.234], [3.874, 2.94, 10.716], [5.654, 5.892, 11.654], [0.466, 5.854, 20.123], [2.702, 7.06, 14.647], [6.084, 9.886, 13.504], [1.297, 5.29, 14.11], [5.751, 5.817, 20.181], [0.79, 5.591, 17.877], [3.506, 9.32, 13.326], [1.014, 10.139, 15.226]]}, "run_times": ["melt and quench of 2 cells with the learned potential PET-MAD, 64 runs (180 atoms): 2,282 to 5,614 s each on 4 vCPUs (AMD EPYC, Intel Xeon).", "r²SCAN relaxation, 125 runs (180 atoms): 620 to 2,383 s each on 16 vCPUs (AMD EPYC, Intel Xeon).", "HSE06 single point, 4 runs (180 atoms): 995 to 1,113 s each on 16 vCPUs (AMD EPYC)."]}